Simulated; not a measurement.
{"formula": "Nb5As4", "space_group": "I4/m", "property": "Bader charges", "method": {"name": "r²SCAN, with Bader's analysis of the density", "program": "our DFT code", "known_error": "In our tests on over 100 crystals, our DFT code's and VASP's mean charges of an element differed by 0.01 e in the median, and by about 0.3 e at most, in perchlorates, where our DFT code's match a calculation with all the electrons."}, "notes": ["Sites are numbered by element in the order of the structure's list, and are given only where an element's atoms differ by 0.05 e or more.", "A Bader charge is not an oxidation state: in a salt it's usually smaller, and in an alloy it also counts how the atoms share the space.", "Our own script averages the atoms' charges, and gives any maximum of the density on a bond between two like atoms of a non-metal or metalloid to those atoms.", "Electrons between the atoms, as in an electride, count as an atom's unless the density has a maximum there."], "values": {"mean_charges_e": {"Nb": 0.87, "As": -1.09}, "charges_of_unlike_sites_e": {"Nb1": 0.55, "Nb2": 0.95}, "mean_basin_volumes_Å3": {"Nb": 15.2, "As": 23.5}}, "structure": {"cell": {"a": 9.902, "c": 3.47}, "sites": [["Nb", "2a", 0, 0, 0], ["Nb", "8h", 0.305, 0.3697, 0], ["As", "8h", 0.054, 0.2796, 0]], "relaxed_in": "r²SCAN", "starting_structure": "a calculated one, made by putting other elements into a structure from the Materials Project or the Crystallography Open Database and relaxing it with the learned potential PET-OMat"}, "ground_state": {"method": "r²SCAN", "program": "our DFT code", "energy_above_hull_meV_per_atom": 30, "magnetic_order": "none"}, "run_times": {"this_property": ["Our DFT code, r²SCAN single point with Bader charges (9 atoms, 625 k-points): 33 s on 4 vCPUs (AMD EPYC)."]}}